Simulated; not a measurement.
{"formula": "Sr2YTaO6", "space_group": "P2_1/c", "property": "relaxed structure and ground state", "method": {"name": "r²SCAN+D4", "program": "dft", "in_general": "The crystal is relaxed with density functional theory in a plane-wave PAW code, using r²SCAN+D4, with spin. That is r²SCAN, a meta-GGA functional, with the D4 correction for dispersion forces. DFT starts from a learned potential's guess (PET-MAD or PET-OMat) where that lies near the starting structure, and from the starting structure too where the guess goes far. A few collinear magnetic orders are tried wherever a moment survives, and the relaxation keeps the starting symmetry unless such an order lowers it. All this is at 0 K, for perfectly ordered crystals, without zero-point energy, spin–orbit coupling or a Hubbard U. D4 adds an attraction between pairs of atoms, whose strength goes by their elements, their numbers of neighbours and their estimated charges, and a term for triples. For many elements the pairs' strength can change abruptly with the number of neighbours, which put steps of up to 40 meV per atom in the energies of their measured crystals as we scaled the cells. Such steps turned up with Be, Na, Mg, K, Ca, Cr, Mn, Fe, Co, Ni, Rb, Sr, Tc, Ru, Pd, In, Sn, Cs, Ba, Eu, Re, Os, Tl and Pb, though seldom with some of them. Smaller ones, of up to about 7 meV per atom, also turned up with some of the other elements, most often Mo and W."}, "notes": ["The dispersion term of r²SCAN+D4 can change abruptly with an atom's number of neighbours. As we scaled measured crystals' cells, this put steps of up to 14 meV per atom in the energies of some with Sr. We didn't check this crystal or its elements' references for such a step. One could make its cell and energy wrong."], "structure": {"cell": {"a": 5.797, "b": 5.873, "c": 10.052, "beta": 125.03}, "sites": [["Sr", "4e", 0.2579, 0.0365, 0.7496], ["Y", "2a", 0, 0, 0], ["Ta", "2d", 0.5, 0, 0.5], ["O", "4e", 0.1843, 0.0241, 0.2654], ["O", "4e", 0.2672, 0.6968, 0.0411], ["O", "4e", 0.3509, 0.2254, 0.0449]], "relaxed_in": "r²SCAN+D4", "starting_structure": "a measured one from the Crystallography Open Database", "before_relaxation": {"space_group": "P2_1/c", "cell": {"a": 5.812, "b": 5.859, "c": 10.075, "beta": 125.08}, "sites": [["Sr", "4e", 0.2557, 0.0295, 0.7497], ["Y", "2a", 0, 0, 0], ["Ta", "2d", 0.5, 0, 0.5], ["O", "4e", 0.1883, 0.0196, 0.2635], ["O", "4e", 0.2658, 0.6984, 0.0384], ["O", "4e", 0.3441, 0.2259, 0.041]]}}, "values": {"volume_Å3_per_atom": 14.01, "density_g_per_cm3": 6.41, "formation_energy_eV_per_atom": -3.514, "band_gap_eV": 4.44, "least_direct_gap_eV": 4.48, "magnetic_order": "none"}, "measured": ["Measured at 293 K: a = 5.812 Å, b = 5.859 Å, c = 10.075 Å and β = 125.08° (Howard et al., Acta Crystallographica B, 2005; COD 2100266). The relaxed volume is 0.2% smaller. In the measured cell, the relaxed fractional coordinates put every atom within 0.05 Å of its measured place."], "notes_on_the_results": {"notes": ["Relaxed Sr₂YTaO₆: space group P2_1/c, 20 atoms in the primitive cell, 14.01 Å³ per atom, 6.41 g/cm³", "Neighbours: Sr has 8 O at 2.50 to 2.91 Å [2 more O at 3.34 Å]. Y has 6 O at 2.24 Å [YO₆ octahedron]. Ta has 6 O (4 at 1.99 and 2 at 2.00 Å) [TaO₆ octahedron]. O1 has 1 Ta at 1.99 Å, 1 Y at 2.24 Å and 2 Sr at 2.50 and 2.64 Å. O2 has 1 Ta at 1.99 Å, 1 Y at 2.24 Å and 3 Sr (1 at 2.53, 1 at 2.79 and 1 at 2.91 Å). O3 has 1 Ta at 2.00 Å, 1 Y at 2.24 Å and 3 Sr (1 at 2.53, 1 at 2.78 and 1 at 2.91 Å). The shortest Sr–Y distance is 3.41 Å and Sr–Ta 3.41 Å.", "Formation energy: −3.514 eV per atom, from fcc Sr (space group Fm-3m, ferromagnetic in r²SCAN+D4, unlike the real metal; the moments lower it by about 8 meV per atom), hcp Y (space group P6_3/mmc, ferromagnetic in r²SCAN+D4, unlike the real metal; the moments lower it by about 40 meV per atom), bcc Ta (space group Im-3m) and O₂ molecules.", "Magnetism: no moments survive from a start with parallel spins.", "Band gap (r²SCAN+D4): 4.44 eV, indirect, from a point near k = (0.16, 0, 0) to Γ. At their nearest, the two edges' k-points lie 0.22 Å⁻¹ apart. The least direct gap is 4.48 eV, at Γ. Here k is in the reciprocal axes of the conventional cell."]}, "run_times": {"this_calculation": ["r²SCAN+D4 single point (20 atoms, 36 k-points, spin-polarised): 23 s on 4 vCPUs (Intel Xeon).", "r²SCAN+D4 single point (20 atoms, 150 k-points): 7 s on 16 vCPUs (AMD EPYC).", "r²SCAN+D4 relaxation (20 atoms, 36 k-points, 5 steps): 6 s on 16 vCPUs (AMD EPYC).", "r²SCAN+D4 single point with band energies, 2 runs (20 atoms, 36 k-points): 8 s (bands at 55 k-points) and 9 s (bands at 96 k-points) on 16 vCPUs (AMD EPYC).", "r²SCAN+D4 single point with band energies (20 atoms, 36 k-points, bands at 10 k-points): 15 s on 4 vCPUs (Intel Xeon).", "Together these used 11 vCPU-minutes."]}}